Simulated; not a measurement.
{"formula": "CsBe2H5", "space_group": "P4_132", "property": "relaxed structure and formation energy", "method": {"name": "r²SCAN", "program": "dft", "known_error": "On compounds other than oxides and halides in our tests, it missed measured formation enthalpies by 0.06 eV per atom and volumes by 1.6% on average. Its competing phases and elements may have used any of our builds. Put on one zero, their energies agreed within 0.13 meV per atom in nine of ten, but about one magnetic run in fifty ended in another state."}, "notes": ["A learned potential took the relaxation's first steps, and DFT finished it. No distortion of lower symmetry was looked for, except any that an order of spins or orbitals brings, so the crystal may be unstable against one.", "The hull is built from a list of measured and predicted phases of these elements, in the same method. Most of those were relaxed by a learned potential and then loosely by DFT, which in a few left the potential's cell as it was.", "The formation energy leaves out zero-point energy, which matters with so much hydrogen.", "A label such as H1 counts that element's sites, in the structure's order.", "The formation energy is relative to bcc Cs, hcp Be and H₂ molecules.", "Our list of phases has no other structure of this formula, so none was compared.", "The gap in r²SCAN is typically 20 to 30% too narrow, by our tests."], "structure": {"cell": {"a": 7.37}, "sites": [["Cs", "4a", 0.375, 0.375, 0.375], ["Be", "8c", 0.0994, 0.0994, 0.0994], ["H", "8c", 0.759, 0.759, 0.759], ["H", "12d", 0.125, 0.0377, 0.2877]], "relaxed_in": "r²SCAN", "before_relaxation": {"source": "a guess, made by putting other elements into another crystal's structure, and relaxing or resizing it with learned potentials", "space_group": "P4_132", "cell": {"a": 7.362}, "sites": [["Cs", "4a", 0.375, 0.375, 0.375], ["Be", "8c", 0.1018, 0.1018, 0.1018], ["H", "8c", 0.7568, 0.7568, 0.7568], ["H", "12d", 0.125, 0.0411, 0.2911]]}}, "values": {"formation_energy_eV_per_atom": -0.26, "energy_above_hull_meV_per_atom": 0, "cohesive_energy_eV_per_atom": 2.75, "band_gap_eV": 5.66, "gap_is_direct": false, "least_direct_gap_eV": 5.7, "density_g_per_cm3": 2.59, "volume_Å3_per_atom": 12.51, "magnetic_order": "none", "dimensions_of_bonding": 3, "is_polar": false, "nearest_neighbours_Å": {"Be–H": 1.38, "Cs–H": 3.0}, "neighbours": {"Cs": "12 H (6 at 3.00 and 6 at 3.16 Å)", "Be": "4 H (1 at 1.38 and 3 at 1.47 Å) [BeH₄ tetrahedron, angles 102 to 116°]", "H1": "1 Be at 1.38 Å and 3 Cs at 3.00 Å", "H2": "2 Be at 1.47 Å (127° apart) and 2 Cs at 3.16 Å"}, "shortest_distances_of_other_pairs_Å": {"Be–Be": 2.63, "Cs–Be": 3.52}, "lowest_mixture_of_other_formulas": [{"formula": "CsBeH3", "space_group": "C2/m", "share_of_atoms": 0.625, "formation_energy_eV_per_atom": -0.322, "structure_is_by_analogy": true}, {"formula": "BeH2", "space_group": "Ibam", "share_of_atoms": 0.375, "formation_energy_eV_per_atom": -0.09, "structure_is_from": "the Materials Project"}], "energy_above_that_mixture_meV_per_atom": -25}, "notes_on_the_results": {"notes": ["Through its 4 H, Be shares corners with 3 Be (Be–H–Be 127°). That count leaves out Cs.", "The relaxed crystal is itself among the listed phases, one built by analogy with a form of CsBe₂F₅.", "No moments survive from a start with parallel spins.", "The band gap is indirect, from a point near k = (0.2, 0, 0) to a point near k = (0.33, 0, 0). At their nearest, the two edges' k-points lie 0.11 Å⁻¹ apart. The least direct gap lies at a point near k = (0.31, 0, 0). Here k is in the reciprocal axes of the conventional cell."]}, "run_times": {"relaxation_and_ground_state": ["The learned potential PET-MAD, first guess at the structure, which DFT may not use (32 atoms): 11 s on 4 vCPUs (Intel Xeon).", "r²SCAN single point, 2 runs (32 atoms): 12 s (3×3×3 k-mesh, spin-polarised) and 19 s (5×5×5 k-mesh) on 4 vCPUs (Intel Xeon).", "r²SCAN relaxation (32 atoms, 3×3×3 k-mesh, 6 steps): 26 s on 4 vCPUs (Intel Xeon).", "r²SCAN single point with band energies, 2 runs (32 atoms, 3×3×3 k-mesh): 3 s (bands at 16 k-points) and 8 s (bands at 22 k-points) on 16 vCPUs.", "r²SCAN single point with band energies (32 atoms, 3×3×3 k-mesh, bands at 6 k-points): 17 s on 4 vCPUs (Intel Xeon).", "Together these used 8.6 vCPU-minutes."]}}